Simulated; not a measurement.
{"series": "The ions of Y(MeCp)ₙ, in the gas", "what_changes": "the number of MeCp ligands, n", "about": "These values are gathered from the members' own records, and the series may have further members that aren't given here. A pair of members is compared in the methods that have both. The methods disagree on it if two put it in opposite orders, each by more than any stated margin, and it's otherwise too close to tell if one is within that margin. Signs are counted likewise. A percentage is null where the mean size is within the margin. Agreement between methods doesn't show that they're right.", "quantities": [{"quantity": "the vertical ionisation energy, in eV", "methods_and_checks": ["Single points in PySCF, in a triple-zeta basis with diffuse functions (quadruple zeta for CCSD(T)), on ωB97X-D3(BJ) structures, with a shared spin–orbit shift and, unless the value is vertical, zero-point energy. A member may never have been made. The check that follows covers only the members that are marked as within it. On 24 measured vertical ionisation energies of transition metals' compounds (d⁰ and d¹⁰ halides and oxides, metallocenes and two carbonyls), ωB97M-V is off by a mean of 0.22 eV (2.3%), which passes the limit of 5% that was set beforehand, as do its trends."], "members": [{"member": "Y(MeCp)", "note": "The methods disagree on the spin of Y(MeCp): the triplet is lower in r²SCAN-D4, by up to 0.20 eV. The relaxed Y(MeCp) is taken as the singlet in every method.", "ωB97M-V": 5.53, "PBE0-D3(BJ)": 5.29, "r²SCAN-D4": 5.07, "B2GP-PLYP-D3(BJ)": 5.45, "CCSD(T)": 5.66}, {"member": "Y(MeCp)2", "ωB97M-V": 4.58, "PBE0-D3(BJ)": 4.62, "r²SCAN-D4": 4.68, "B2GP-PLYP-D3(BJ)": 4.61}, {"member": "Y(MeCp)3", "ωB97M-V": 7.1, "PBE0-D3(BJ)": 6.72, "r²SCAN-D4": 6.57, "B2GP-PLYP-D3(BJ)": 6.82}], "agreement": {"margin": 0.05, "all methods": {"on_each_member's_sign": {"agree": 3, "disagree": 0}, "on_each_pair's_order": {"agree": 3, "disagree": 0}}, "PBE0-D3(BJ) against ωB97M-V": {"on_each_member's_sign": {"agree": 3, "disagree": 0}, "on_each_pair's_order": {"agree": 3, "disagree": 0}, "mean_difference": -0.193, "mean_absolute_difference_as_percent_of_the_mean_size": 3.8, "mean_absolute_difference_in_changes_between_members_as_percent_of_their_mean_size": 16.7}, "r²SCAN-D4 against ωB97M-V": {"on_each_member's_sign": {"agree": 3, "disagree": 0}, "on_each_pair's_order": {"agree": 3, "disagree": 0}, "mean_difference": -0.297, "mean_absolute_difference_as_percent_of_the_mean_size": 6.3, "mean_absolute_difference_in_changes_between_members_as_percent_of_their_mean_size": 25.0}, "B2GP-PLYP-D3(BJ) against ωB97M-V": {"on_each_member's_sign": {"agree": 3, "disagree": 0}, "on_each_pair's_order": {"agree": 3, "disagree": 0}, "mean_difference": -0.11, "mean_absolute_difference_as_percent_of_the_mean_size": 2.3, "mean_absolute_difference_in_changes_between_members_as_percent_of_their_mean_size": 12.3}}}, {"quantity": "the adiabatic ionisation energy, in eV", "methods_and_checks": ["Single points in PySCF, in a triple-zeta basis with diffuse functions (quadruple zeta for CCSD(T)), on ωB97X-D3(BJ) structures, with a shared spin–orbit shift and, unless the value is vertical, zero-point energy. A member may never have been made. Each ion has the lowest form that any start reached. Other isomers weren't searched for, and may lie lower. The check that follows covers only the members that are marked as within it. On 23 measured adiabatic ionisation energies of transition metals' compounds (small oxides, carbonyls, Cp compounds and three monofluorides), ωB97M-V is off by a mean of 0.22 eV (2.9%), which passes the limit of 5% that was set beforehand, as do its trends."], "members": [{"member": "Y(MeCp)", "note": "The methods disagree on the spin of Y(MeCp): the triplet is lower in r²SCAN-D4, by up to 0.20 eV. The relaxed Y(MeCp) is taken as the singlet in every method.", "ωB97M-V": 5.48, "PBE0-D3(BJ)": 5.22, "r²SCAN-D4": 5.01, "B2GP-PLYP-D3(BJ)": 5.41, "CCSD(T)": 5.62}, {"member": "Y(MeCp)2", "ωB97M-V": 4.56, "PBE0-D3(BJ)": 4.58, "r²SCAN-D4": 4.65, "B2GP-PLYP-D3(BJ)": 4.59}, {"member": "Y(MeCp)3", "ωB97M-V": 6.94, "PBE0-D3(BJ)": 6.66, "r²SCAN-D4": 6.51, "B2GP-PLYP-D3(BJ)": 6.82}], "agreement": {"margin": 0.05, "all methods": {"on_each_member's_sign": {"agree": 3, "disagree": 0}, "on_each_pair's_order": {"agree": 3, "disagree": 0}}, "PBE0-D3(BJ) against ωB97M-V": {"on_each_member's_sign": {"agree": 3, "disagree": 0}, "on_each_pair's_order": {"agree": 3, "disagree": 0}, "mean_difference": -0.173, "mean_absolute_difference_as_percent_of_the_mean_size": 3.3, "mean_absolute_difference_in_changes_between_members_as_percent_of_their_mean_size": 12.6}, "r²SCAN-D4 against ωB97M-V": {"on_each_member's_sign": {"agree": 3, "disagree": 0}, "on_each_pair's_order": {"agree": 3, "disagree": 0}, "mean_difference": -0.27, "mean_absolute_difference_as_percent_of_the_mean_size": 5.8, "mean_absolute_difference_in_changes_between_members_as_percent_of_their_mean_size": 23.5}, "B2GP-PLYP-D3(BJ) against ωB97M-V": {"on_each_member's_sign": {"agree": 3, "disagree": 0}, "on_each_pair's_order": {"agree": 3, "disagree": 0}, "mean_difference": -0.0533, "mean_absolute_difference_as_percent_of_the_mean_size": 1.3, "mean_absolute_difference_in_changes_between_members_as_percent_of_their_mean_size": 6.3}}}, {"quantity": "the adiabatic electron affinity, in eV", "methods_and_checks": ["Single points in PySCF, in a triple-zeta basis with diffuse functions (quadruple zeta for CCSD(T)), on ωB97X-D3(BJ) structures, with a shared spin–orbit shift and, unless the value is vertical, zero-point energy. A member may never have been made. Each ion has the lowest form that any start reached. Other isomers weren't searched for, and may lie lower. The check that follows covers only the members that are marked as within it. On 36 measured adiabatic electron affinities of transition metals' compounds (mostly oxides and carbonyls, with only two halides), ωB97M-V is off by a mean of 0.20 eV (9.8%), which passes the limit of 12% that was set beforehand, as do its trends."], "members": [{"member": "Y(MeCp)", "note": "The methods disagree on the spin of Y(MeCp): the triplet is lower in r²SCAN-D4, by up to 0.20 eV. The relaxed Y(MeCp) is taken as the singlet in every method. In the reference determinant of B2GP-PLYP-D3(BJ), Y(MeCp)⁻ is a mixture of spins (⟨S²⟩ is 0.90, against 0.75 for a pure doublet), which makes B2GP-PLYP-D3(BJ) less sure.", "ωB97M-V": 0.3, "PBE0-D3(BJ)": 0.59, "r²SCAN-D4": 0.89, "B2GP-PLYP-D3(BJ)": 0.28, "CCSD(T)": 0.38}, {"member": "Y(MeCp)2", "note": "In ωB97M-V, Y(MeCp)2⁻ is a mixture of spins (⟨S²⟩ is 0.19, against 0.00 for a pure singlet), and no energy is corrected for that.", "ωB97M-V": 0.28, "PBE0-D3(BJ)": 0.35, "r²SCAN-D4": 0.43, "B2GP-PLYP-D3(BJ)": 0.29}, {"member": "Y(MeCp)3", "note": "Y(MeCp)3⁻ holds its electron so weakly that more diffuse functions might bind it markedly more.", "ωB97M-V": 0.19, "PBE0-D3(BJ)": 0.28, "r²SCAN-D4": 0.42, "B2GP-PLYP-D3(BJ)": 0.25}], "agreement": {"margin": 0.05, "all methods": {"on_each_member's_sign": {"agree": 3, "disagree": 0}, "on_each_pair's_order": {"agree": 0, "disagree": 0, "too_close_to_tell": 3}}, "PBE0-D3(BJ) against ωB97M-V": {"on_each_member's_sign": {"agree": 3, "disagree": 0}, "on_each_pair's_order": {"agree": 2, "disagree": 0, "too_close_to_tell": 1}, "mean_difference": 0.15, "mean_absolute_difference_as_percent_of_the_mean_size": 58.4, "mean_absolute_difference_in_changes_between_members_as_percent_of_their_mean_size": 200.0}, "r²SCAN-D4 against ωB97M-V": {"on_each_member's_sign": {"agree": 3, "disagree": 0}, "on_each_pair's_order": {"agree": 1, "disagree": 0, "too_close_to_tell": 2}, "mean_difference": 0.323, "mean_absolute_difference_as_percent_of_the_mean_size": 126.0, "mean_absolute_difference_in_changes_between_members_as_percent_of_their_mean_size": 400.0}, "B2GP-PLYP-D3(BJ) against ωB97M-V": {"on_each_member's_sign": {"agree": 3, "disagree": 0}, "on_each_pair's_order": {"agree": 0, "disagree": 0, "too_close_to_tell": 3}, "mean_difference": 0.0167, "mean_absolute_difference_as_percent_of_the_mean_size": 11.7, "mean_absolute_difference_in_changes_between_members_as_percent_of_their_mean_size": 72.7}}}, {"quantity": "the peak of the total cross section for ionisation by electrons, in Å²", "methods_and_checks": ["The binary-encounter-Bethe (BEB) model, on PySCF's Hartree–Fock orbitals with its threshold moved to DFT's ionisation energy, or on G₀W₀'s levels from ωB97X-D3(BJ). Both have core potentials beyond Ne. On 1 measured peak cross section of a transition metal's compound, BEB on Hartree–Fock's levels is off by 0.30 Å² (2.0%), but that is too few to judge."], "members": [{"member": "Y(MeCp)", "note": "The methods disagree on the spin of Y(MeCp): the triplet is lower in r²SCAN-D4, by up to 0.20 eV. The relaxed Y(MeCp) is taken as the singlet in every method.", "BEB on Hartree–Fock's levels": 19.3, "BEB on G₀W₀'s levels": 21.7}, {"member": "Y(MeCp)2", "BEB on Hartree–Fock's levels": 31.8, "BEB on G₀W₀'s levels": 36.4}, {"member": "Y(MeCp)3", "BEB on Hartree–Fock's levels": 44.5, "BEB on G₀W₀'s levels": 51.1}], "agreement": {"BEB on G₀W₀'s levels against BEB on Hartree–Fock's levels": {"on_each_member's_sign": {"agree": 3, "disagree": 0}, "on_each_pair's_order": {"agree": 3, "disagree": 0}, "mean_difference": 4.53, "mean_absolute_difference_as_percent_of_the_mean_size": 14.2, "mean_absolute_difference_in_changes_between_members_as_percent_of_their_mean_size": 16.7}}}, {"quantity": "the mean static electronic polarisability, in Å³", "methods_and_checks": ["ωB97M-V without its VV10 term, in PySCF, with all electrons in x2c-TZVPPall and diffuse functions. The polarisability is the electronic part alone, from the dipole in small static fields. The check that follows covers only the members that are marked as within it. On 16 measured polarisabilities (of hydrides, halides, three metallocenes and OsO4), ωB97M-V is off by a mean of 0.31 Å³ (3.6%), which passes the limit of 6% that was set beforehand, as do its trends."], "members": [{"member": "Y(MeCp)", "note": "The methods disagree on the spin of Y(MeCp): the triplet is lower in r²SCAN-D4, by up to 0.20 eV. The relaxed Y(MeCp) is taken as the singlet in every method.", "ωB97M-V": 28.7}, {"member": "Y(MeCp)2", "ωB97M-V": 35.8}, {"member": "Y(MeCp)3", "ωB97M-V": 33.3}]}]}